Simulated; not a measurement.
{"formula": "K2In2SnO6", "space_group": "C2/m", "property": "effective masses", "method": {"name": "r²SCAN without spin–orbit coupling or phonons, as the bare bands' conductivity masses, averaged over each edge's carriers at 300 K", "program": "The DFT code and BoltzTraP2 26.3.1", "known_error": "We have no test on bands as narrow as its holes', whose masses depend strongly on the functional, and whose real carriers often hop as small polarons, while in our tests the electrons' masses of 12 semiconductors were 8% off HSE06's."}, "notes": ["A carrier's mass is the harmonic mean over directions.", "The distance to the next band is the least at one k-point, among the states within 0.1 eV of the edge.", "Coordinates of k are in the reciprocal axes of the conventional cell.", "The remaining notes are on the crystal's structure and ground state.", "The gap in r²SCAN is typically 20 to 30% too narrow, by our tests."], "values": {"electron_mass_mₑ": 0.36, "electron_masses_by_direction_mₑ": {"along a": 0.32, "along b": 0.32, "normal to the ab plane": 0.5}, "electron_density_of_states_mass_mₑ": 0.36, "effective_density_of_conduction_states_at_300_K_per_cm3": 5.5e+18, "conduction_bottom_at": "Γ", "distance_to_the_next_conduction_band_eV": 3.53, "hole_mass_mₑ": 3.8, "hole_masses_by_direction_mₑ": {"along b": 1.6, "at 3° from the normal to the bc plane": 7.1, "at 3° from c": 23}, "hole_density_of_states_mass_mₑ": 7.8, "effective_density_of_valence_states_at_300_K_per_cm3": 5.5e+20, "valence_top_at": "near k = (0.28, 1, −0.23)", "distance_to_the_next_valence_band_eV": 0.04}, "structure": {"cell": {"a": 5.625, "b": 9.681, "c": 6.549, "beta": 107.15}, "sites": [["K", "4g", 0, 0.17, 0], ["In", "4h", 0, 0.3347, 0.5], ["Sn", "2c", 0, 0, 0.5], ["O", "4i", 0.2563, 0, 0.3254], ["O", "8j", 0.218, 0.1615, 0.6756]], "relaxed_in": "r²SCAN", "starting_structure": "a calculated one from the Alexandria database"}, "ground_state": {"method": "r²SCAN", "program": "dft", "energy_above_hull_meV_per_atom": 0, "magnetic_order": "none"}, "run_times": {"this_property": ["r²SCAN single point with band energies, 5 runs (11 atoms, 63 k-points): from 8 s to 16 s (both of those: bands at 320 k-points) on 16 vCPUs (AMD EPYC), summing to 57 s.", "r²SCAN single point with band energies (11 atoms, 63 k-points, bands at 1 k-point): 7 s on 4 vCPUs (AMD EPYC).", "BoltzTraP2, band interpolation and Boltzmann transport (11 atoms, 7 bands, 614 irreducible k-points): 9 s on 4 vCPUs (Intel Xeon).", "Together these used 16 vCPU-minutes."]}}